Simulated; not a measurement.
{"formula": "KCr3Te3", "space_group": "P6_3/m", "property": "effective masses", "method": {"name": "r²SCAN without spin–orbit coupling or phonons, as the bare bands' conductivity masses, averaged over each edge's carriers at 300 K", "program": "The DFT code and BoltzTraP2 26.3.1", "known_error": "We have no test on magnets, whose masses depend strongly on the functional."}, "notes": ["A carrier's mass is the harmonic mean over directions.", "The distance to the next band is the least at one k-point, among the states within 0.1 eV of the edge.", "Spin–orbit coupling on its heavy atoms can change the masses markedly.", "The moments are held in their order, which a real crystal may have lost at 300 K. Another order, even of nearly the same energy, can halve or double a heavy mass.", "The remaining notes are on the crystal's structure and ground state.", "r²SCAN can choose the wrong magnetic order, or give one to a crystal that really has none.", "r²SCAN puts the magnetic metals Cr, Fe and Co too low in energy beside many of their compounds, so this crystal's energy above the hull may be too high."], "caution": "Some of these results are doubtful; see the notes after them.", "values": {"electron_mass_mₑ": 0.88, "electron_masses_by_direction_mₑ": {"in the ab plane": 2.6, "along c": 0.38}, "electron_density_of_states_mass_mₑ": 2.0, "effective_density_of_conduction_states_at_300_K_per_cm3": 7.2e+19, "conduction_bottom_at": "M", "distance_to_the_next_conduction_band_of_its_spin_eV": 0.08, "hole_mass_mₑ": 2.1, "hole_masses_by_direction_mₑ": {"in the ab plane": 3.7, "along c": 1.1}, "hole_density_of_states_mass_mₑ": 3.0, "effective_density_of_valence_states_at_300_K_per_cm3": 1.3e+20, "valence_top_at": "K", "distance_to_the_next_valence_band_of_its_spin_eV": 0.01}, "structure": {"cell": {"a": 9.682, "c": 4.739}, "sites": [["K", "2c", "1/3", "2/3", 0.25], ["Cr", "6h", 0.0385, 0.1983, 0.25], ["Te", "6h", 0.3563, 0.2883, 0.25]], "relaxed_in": "r²SCAN", "starting_structure": "a guess, made by putting other elements into another crystal's structure, and relaxing or resizing it with learned potentials"}, "ground_state": {"method": "r²SCAN", "program": "dft", "energy_above_hull_meV_per_atom": 19, "magnetic_order": "antiferromagnetic"}, "notes_on_the_results": {"notes": ["The gap of these bands, 0.65 eV, is well under HSE06's, 1.13, but HSE06 can overstate the gaps of such compounds, so either may be the nearer.", "The remaining notes are on the crystal's structure and ground state.", "Without a U, the gap in r²SCAN of a compound with moments on an open d shell can be several times too narrow."]}, "run_times": {"this_property": ["r²SCAN single point with band energies, 5 runs (14 atoms, 128 k-points, spin-polarised): from 13 s (bands at 25 k-points) to 2.9 min (bands at 320 k-points) on 16 vCPUs, summing to 7.8 min.", "BoltzTraP2, band interpolation and Boltzmann transport (14 atoms, 16 bands, 327 irreducible k-points): 5 s on 4 vCPUs (AMD EPYC).", "Together these used 2.1 vCPU-hours."]}}